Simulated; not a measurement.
{"material": "amorphous SiO₂/largely crystalline HfO₂ with an oxide layer of 75% Lu and 25% Nb", "family": "dipole layers between amorphous silica and largely crystalline hafnia", "design": {"dopant": "Lu", "codopant": "Nb", "share": 25}, "added_cations_1e14_per_cm2": {"Lu": 5.44, "Nb": 1.81}, "method": "Learned potentials made this structure. NEP89 quenched the two films, and PET-MAD relaxed them, and then, with every mass set to 25 u, melted the middle of the stack at 5000 K, held it at 3200 K for 4.5 ps, cooled it to 1400 K in 9 ps and then to 100 K, and relaxed it. r²SCAN at 500 eV (PAW, Γ point, dipole correction) then relaxed it for up to 12 steps, towards 0.12 eV/Å. Atoms tagged 0 stayed where the potentials put them, and those tagged 2 moved as one body. The undoped stacks' and crystalline oxides' values were calculated beforehand in the DFT code, with the same PAW files. A threshold shift is the vacuum step of a blank, which is the same stack with a layer of HfO₂, less this stack's.", "check_against_measurements": "This method missed its check: for six elements, differences between mean shifts were 0.32 V off, where 0.25 was allowed and predicting no change gives 0.44. That supports a large change's direction, and not its size. The other quantities are unchecked. No measured shift was compared for Lu. No measured shift was compared for Nb.", "limits": "There is no silicon channel, gate metal or fixed charge, and the layer was put at the interface by hand. The potentials have no explicit long-range electrostatics. PET-MAD's energies favour large dipoles more than r²SCAN's do, so it probably exaggerates differences between layers. The slab's free faces can set its gap. The melt's height is fixed by an assumed volume for each oxide, which the added thickness mostly repeats.", "note": "This is one small glass. Its step scatters from glass to glass by 0.6 to 1.2 V, depending on the layer, so only the mean of many is a prediction. A state's shares are as the DFT code divides it among the atoms, and another division would give other shares.", "zero_of_the_shifts": "The blank only adds HfO₂ to HfO₂, which should shift nothing, yet its vacuum step lies 0.26 ± 0.05 V from that of the stack with no layer, for an unknown cause. So the zero of these shifts is unsure by about that much, and those from the blank were mostly more negative than the measured ones. This layer's mean shift is negative from the blank and positive from the stack with no layer, so the calculation doesn't show which way it moves a threshold.", "threshold_shift_of_all_cells_V": {"mean": -0.088, "standard_error": 0.078, "cells": 126, "mean_from_the_stack_with_no_layer": 0.186}, "r2SCAN": {"vacuum_step_hafnia_less_silica_eV": -3.204, "slab_gap_eV": 3.126, "highest_filled_state_shares": {"O": 0.95, "Si": 0.03, "Hf": 0.0, "Lu": 0.02, "Nb": 0.0}, "lowest_empty_state_shares": {"O": 0.37, "Si": 0.0, "Hf": 0.35, "Lu": 0.01, "Nb": 0.27}, "threshold_shift_V": 1.379, "largest_force_left_eV_per_angstrom": 0.073, "dopants": {"Lu": {"effective_coordination_number": 5.06, "oxygen_bond_angstrom": 2.182, "share_of_its_oxygens_on_Si": 0.41, "share_of_its_oxygens_on_Hf": 0.59}, "Nb": {"effective_coordination_number": 4.21, "oxygen_bond_angstrom": 1.874, "share_of_its_oxygens_on_Si": 0.0, "share_of_its_oxygens_on_Hf": 0.75}}, "Si_O_Si_bridges": 43, "oxygens_on_one_Si": 11, "O_O_bonds": 0}, "structure_from_the_learned_potentials": {"cell_angstrom": [10.5, 10.5, 29.0], "elements": "O Si O O O O O O Si Si O O O Si O O O Si O O Si O O O Si Si O Si Si Si Si O O O O O O Si Si O Si O Si O O O O O Si Si O O O Si O O O Si O O Si O Si O O Si Si O O O O O Hf O O O Hf O O O O O O O O O Hf O Hf O O O O O O O Hf O O O O O Hf O Hf O O O Hf O Hf Hf Hf O O O Hf O Hf Hf O O O Hf Hf O Hf O Hf O O Hf O O O Hf O Hf Hf Hf O Hf O O O Lu O Nb O Lu Lu O O O Nb Lu O O O O O Lu Lu O O O", "tags": "1100001100011111010100011011000110001000100101011100010010010101011010002121112222112222121221221112211112122222121211112112212221221111121221111111111111111111111111", "positions_angstrom": [[9.776, 6.906, 11.867], [0.815, 1.124, 9.273], [7.84, 9.416, 5.612], [8.157, 5.403, 7.401], [1.144, 0.239, 5.858], [3.814, 4.537, 5.599], [7.316, 8.902, 10.212], [6.674, 0.904, 9.698], [5.002, 1.686, 6.134], [2.759, 5.348, 6.561], [5.724, 2.92, 5.388], [0.704, 9.652, 12.89], [4.826, 9.502, 10.039], [4.526, 8.857, 11.488], [7.495, 6.634, 11.214], [5.517, 4.862, 12.075], [7.448, 3.324, 8.909], [9.756, 5.327, 11.312], [1.737, 1.59, 7.98], [2.534, 0.764, 12.376], [8.158, 5.497, 5.773], [0.932, 2.723, 5.66], [3.029, 6.828, 5.98], [9.247, 5.044, 9.768], [8.476, 8.02, 11.128], [9.995, 9.21, 8.664], [9.722, 8.539, 10.108], [1.506, 3.427, 11.446], [6.322, 9.556, 6.178], [4.019, 7.942, 6.596], [8.679, 4.283, 8.451], [5.488, 5.774, 9.809], [8.326, 8.76, 12.64], [1.177, 5.092, 6.46], [6.14, 9.698, 7.795], [0.122, 8.522, 5.615], [8.177, 3.186, 17.355], [4.744, 5.787, 8.458], [5.435, 4.437, 5.842], [9.903, 0.354, 8.713], [5.964, 6.184, 11.282], [5.652, 0.36, 5.517], [0.051, 3.935, 6.238], [5.257, 2.473, 12.645], [9.838, 3.474, 7.633], [5.15, 3.044, 10.044], [8.956, 8.503, 7.651], [1.394, 10.409, 10.221], [1.831, 9.962, 11.704], [6.189, 2.31, 9.055], [4.578, 7.365, 8.032], [5.369, 8.294, 5.764], [9.338, 4.465, 5.284], [2.289, 8.022, 16.847], [8.583, 6.984, 5.373], [2.973, 9.179, 6.505], [0.856, 2.401, 10.31], [1.333, 9.26, 6.462], [5.412, 1.902, 7.679], [3.118, 3.606, 11.47], [9.041, 8.372, 6.029], [2.31, 6.397, 16.606], [1.845, 1.586, 6.361], [1.021, 2.959, 12.969], [5.596, 4.886, 7.405], [4.759, 3.507, 11.555], [6.302, 9.842, 9.413], [3.397, 1.702, 5.951], [2.908, 8.766, 11.657], [3.217, 5.222, 8.144], [0.969, 8.95, 8.019], [6.674, 5.241, 5.144], [6.429, 7.695, 23.43], [4.845, 2.797, 17.271], [10.385, 5.956, 23.803], [6.253, 4.83, 18.209], [2.816, 0.73, 19.594], [9.033, 2.381, 20.272], [2.327, 9.452, 23.85], [5.132, 9.444, 23.8], [2.646, 4.197, 22.026], [10.426, 4.208, 21.84], [4.824, 0.361, 18.509], [2.502, 1.272, 17.703], [2.328, 5.947, 23.844], [7.902, 0.698, 22.039], [6.428, 0.695, 23.426], [7.574, 9.449, 23.856], [4.664, 3.958, 19.244], [10.433, 0.699, 21.843], [10.486, 4.411, 18.553], [10.378, 2.46, 23.794], [2.652, 0.697, 22.035], [0.815, 4.154, 16.087], [5.183, 7.689, 21.842], [7.904, 7.702, 22.046], [0.931, 8.006, 19.874], [10.299, 1.361, 17.597], [10.212, 7.367, 18.506], [5.175, 4.194, 21.834], [2.322, 2.451, 23.845], [7.07, 2.03, 15.44], [8.242, 7.731, 19.343], [9.245, 9.316, 20.189], [1.216, 2.874, 17.549], [10.434, 7.713, 21.85], [3.779, 2.381, 20.27], [7.898, 4.203, 22.033], [3.766, 5.946, 22.317], [7.569, 2.449, 23.845], [9.016, 5.952, 22.33], [1.178, 4.201, 23.423], [8.684, 1.101, 16.289], [5.181, 0.691, 21.839], [1.136, 2.156, 19.717], [5.131, 5.94, 23.795], [4.581, 7.785, 19.525], [1.15, 10.052, 19.686], [6.381, 0.64, 19.651], [0.353, 6.105, 16.733], [5.127, 2.447, 23.792], [6.316, 4.967, 15.535], [4.275, 5.871, 20.095], [1.184, 7.702, 23.433], [1.179, 0.701, 23.428], [6.332, 2.623, 19.676], [3.768, 9.448, 22.322], [7.574, 5.945, 23.854], [9.012, 2.452, 22.32], [1.516, 6.171, 20.359], [10.384, 9.46, 23.814], [3.762, 2.448, 22.316], [6.446, 8.693, 19.583], [9.888, 1.995, 14.974], [3.714, 9.456, 20.297], [4.029, 0.458, 16.542], [2.856, 1.284, 15.093], [6.424, 4.196, 23.422], [9.961, 0.768, 19.528], [9.02, 9.452, 22.334], [2.652, 7.7, 22.038], [1.246, 4.306, 20.105], [4.986, 7.287, 17.623], [7.974, 0.499, 18.458], [8.676, 9.904, 15.229], [4.323, 0.96, 13.482], [9.94, 6.171, 14.969], [6.464, 3.393, 16.548], [2.518, 8.052, 18.524], [9.971, 8.143, 13.905], [8.096, 4.031, 19.323], [7.896, 7.037, 17.471], [5.415, 0.156, 15.188], [5.055, 7.386, 11.821], [6.336, 6.615, 16.564], [6.85, 9.43, 14.095], [0.852, 4.892, 11.253], [9.063, 4.414, 12.436], [2.659, 4.036, 18.614], [0.788, 8.229, 16.182], [5.251, 9.768, 12.625], [1.085, 1.091, 13.988], [10.058, 4.026, 14.184], [8.52, 5.991, 20.215], [3.309, 9.138, 16.314], [6.404, 7.693, 15.123]]}, "structure_after_r2SCAN": {"cell_angstrom": [10.5, 10.5, 29.0], "elements": "O Si O O O O O O Si Si O O O Si O O O Si O O Si O O O Si Si O Si Si Si Si O O O O O O Si Si O Si O Si O O O O O Si Si O O O Si O O O Si O O Si O Si O O Si Si O O O O O Hf O O O Hf O O O O O O O O O Hf O Hf O O O O O O O Hf O O O O O Hf O Hf O O O Hf O Hf Hf Hf O O O Hf O Hf Hf O O O Hf Hf O Hf O Hf O O Hf O O O Hf O Hf Hf Hf O Hf O O O Lu O Nb O Lu Lu O O O Nb Lu O O O O O Lu Lu O O O", "tags": "1100001100011111010100011011000110001000100101011100010010010101011010002121112222112222121221221112211112122222121211112112212221221111121221111111111111111111111111", "positions_angstrom": [[9.782, 6.824, 11.85], [0.82, 1.1, 9.25], [7.84, 9.416, 5.612], [8.157, 5.403, 7.401], [1.144, 0.239, 5.858], [3.814, 4.537, 5.599], [7.312, 8.882, 10.173], [6.664, 0.896, 9.71], [5.002, 1.686, 6.134], [2.759, 5.348, 6.561], [5.724, 2.92, 5.388], [0.695, 9.489, 12.794], [4.813, 9.452, 9.96], [4.512, 8.824, 11.402], [7.505, 6.579, 11.138], [5.48, 4.873, 12.098], [7.448, 3.324, 8.909], [9.775, 5.273, 11.261], [1.737, 1.59, 7.98], [2.536, 0.629, 12.302], [8.158, 5.497, 5.773], [0.932, 2.723, 5.66], [3.029, 6.828, 5.98], [9.296, 5.07, 9.718], [8.456, 7.979, 11.056], [9.995, 9.21, 8.664], [9.727, 8.506, 10.099], [1.499, 3.362, 11.436], [6.322, 9.556, 6.178], [4.019, 7.942, 6.596], [8.679, 4.283, 8.451], [5.428, 5.762, 9.836], [8.306, 8.678, 12.57], [1.177, 5.092, 6.46], [6.14, 9.698, 7.795], [0.122, 8.522, 5.615], [8.013, 2.808, 17.104], [4.744, 5.787, 8.458], [5.435, 4.437, 5.842], [9.903, 0.354, 8.713], [5.969, 6.162, 11.275], [5.652, 0.36, 5.517], [0.051, 3.935, 6.238], [5.274, 2.492, 12.682], [9.838, 3.474, 7.633], [5.16, 3.033, 10.066], [8.956, 8.503, 7.651], [1.389, 10.358, 10.17], [1.823, 9.83, 11.619], [6.19, 2.305, 9.052], [4.578, 7.365, 8.032], [5.369, 8.294, 5.764], [9.338, 4.465, 5.284], [2.164, 7.682, 16.562], [8.583, 6.984, 5.373], [2.973, 9.179, 6.505], [0.859, 2.365, 10.292], [1.333, 9.26, 6.462], [5.412, 1.902, 7.679], [3.11, 3.532, 11.516], [9.041, 8.372, 6.029], [2.194, 6.072, 16.273], [1.845, 1.586, 6.361], [0.946, 2.835, 12.913], [5.596, 4.886, 7.405], [4.759, 3.498, 11.566], [6.302, 9.84, 9.39], [3.397, 1.702, 5.951], [2.904, 8.638, 11.549], [3.217, 5.222, 8.144], [0.969, 8.95, 8.019], [6.674, 5.241, 5.144], [6.26, 7.282, 23.185], [4.701, 2.406, 17.009], [10.216, 5.544, 23.558], [6.102, 4.434, 17.944], [2.642, 0.323, 19.398], [8.844, 1.96, 20.036], [2.158, 9.04, 23.606], [4.963, 9.032, 23.555], [2.476, 3.785, 21.782], [10.257, 3.796, 21.595], [4.656, -0.026, 18.329], [2.311, 0.855, 17.535], [2.158, 5.534, 23.6], [7.732, 0.286, 21.794], [6.258, 0.283, 23.182], [7.404, 9.036, 23.611], [4.505, 3.541, 18.95], [10.263, 0.287, 21.598], [10.301, 3.974, 18.345], [10.208, 2.047, 23.549], [2.482, 0.285, 21.79], [0.671, 3.833, 15.889], [5.013, 7.277, 21.597], [7.735, 7.29, 21.801], [0.8, 7.59, 19.622], [10.148, 0.975, 17.394], [10.066, 6.96, 18.274], [5.006, 3.782, 21.589], [2.152, 2.039, 23.6], [6.97, 1.764, 15.124], [8.074, 7.339, 19.089], [9.05, 8.925, 19.946], [1.059, 2.476, 17.284], [10.265, 7.301, 21.606], [3.606, 1.998, 20.033], [7.729, 3.791, 21.788], [3.596, 5.534, 22.072], [7.399, 2.036, 23.6], [8.847, 5.54, 22.085], [1.009, 3.788, 23.178], [8.522, 0.793, 16.097], [5.012, 0.278, 21.594], [0.974, 1.75, 19.524], [4.961, 5.528, 23.55], [4.412, 7.375, 19.255], [0.982, 9.636, 19.479], [6.24, 0.249, 19.427], [0.236, 5.762, 16.515], [4.957, 2.035, 23.547], [6.177, 4.645, 15.266], [4.129, 5.462, 19.832], [1.014, 7.29, 23.188], [1.009, 0.289, 23.183], [6.164, 2.228, 19.426], [3.598, 9.035, 22.077], [7.404, 5.533, 23.609], [8.842, 2.04, 22.075], [1.386, 5.758, 20.126], [10.214, 9.048, 23.569], [3.593, 2.036, 22.071], [6.273, 8.28, 19.339], [9.774, 1.684, 14.828], [3.526, 9.02, 20.063], [3.883, 0.133, 16.383], [2.75, 1.14, 15.018], [6.254, 3.784, 23.177], [9.807, 0.362, 19.297], [8.851, 9.04, 22.089], [2.483, 7.288, 21.793], [1.083, 3.888, 19.856], [4.801, 6.897, 17.358], [7.802, 0.117, 18.207], [8.519, 9.571, 15.136], [4.292, 0.955, 13.427], [9.749, 5.877, 14.835], [6.306, 3.063, 16.266], [2.356, 7.66, 18.25], [9.929, 7.944, 13.815], [7.942, 3.634, 19.066], [7.71, 6.688, 17.224], [5.316, -0.087, 15.096], [5.153, 7.42, 11.858], [6.167, 6.289, 16.279], [6.714, 9.193, 13.923], [0.868, 4.838, 11.268], [9.004, 4.3, 12.277], [2.486, 3.63, 18.353], [0.648, 7.92, 15.955], [5.191, 9.816, 12.494], [1.026, 0.926, 13.846], [9.829, 3.751, 14.052], [8.342, 5.601, 19.97], [3.17, 8.817, 16.057], [6.224, 7.416, 14.891]]}, "run_times": ["melt and quench of 2 cells with the learned potential PET-MAD, 64 runs (166 atoms): 3,004 to 6,030 s each on 4 vCPUs (AMD EPYC).", "r²SCAN relaxation, 127 runs (166 atoms): 113 to 1,209 s each on 16 vCPUs (AMD EPYC, Intel Xeon).", "HSE06 single point, 4 runs (166 atoms): 428 to 587 s each on 16 vCPUs (AMD EPYC)."]}